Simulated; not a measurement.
{"material": "amorphous SiO₂/largely crystalline HfO₂ with an oxide layer of Eu", "family": "dipole layers between amorphous silica and largely crystalline hafnia", "design": {"dopant": "Eu", "codopant": null, "share": 50}, "added_cations_1e14_per_cm2": {"Eu": 7.26}, "method": "Learned potentials made this structure. NEP89 quenched the two films, and PET-MAD relaxed them, and then, with every mass set to 25 u, melted the middle of the stack at 5000 K, held it at 3200 K for 4.5 ps, cooled it to 1400 K in 9 ps and then to 100 K, and relaxed it. r²SCAN in VASP at 420 eV (PAW, Γ point, dipole correction) then relaxed it for up to 12 steps, towards 0.12 eV/Å. Atoms tagged 0 stayed where the potentials put them, and those tagged 2 moved as one body. A threshold shift is the vacuum step of a blank, which is the same stack with a layer of HfO₂, less this stack's. The learned potential is poor for open 4f shells, so it melted Y in place of Eu, and only the DFT relaxation tells the two apart. There Eu is trivalent, with its 4f electrons held in the core, so their levels are left out of the gap. Our DFT code has no PAW file of Eu, Gd or Yb with 4f in the core, so VASP calculated these cells. The undoped ones are our DFT code's.", "check_against_measurements": "This method missed its check: for six elements, differences between mean shifts were 0.32 V off, where 0.25 was allowed and predicting no change gives 0.44. That supports a large change's direction, and not its size. The other quantities are unchecked. No measured shift was compared for Eu.", "limits": "There is no silicon channel, gate metal or fixed charge, and the layer was put at the interface by hand. The potentials have no explicit long-range electrostatics. PET-MAD's energies favour large dipoles more than r²SCAN's do, so it probably exaggerates differences between layers. The slab's free faces can set its gap. The melt's height is fixed by an assumed volume for each oxide, which the added thickness mostly repeats.", "note": "This is one small glass. Its step scatters from glass to glass by 0.6 to 1.2 V, depending on the layer, so only the mean of many is a prediction. A state's shares are of its weight inside VASP's PAW spheres, and another division would give other shares.", "zero_of_the_shifts": "The blank only adds HfO₂ to HfO₂, which should shift nothing, yet its vacuum step lies 0.26 ± 0.05 V from that of the stack with no layer, for an unknown cause. So the zero of these shifts is unsure by about that much, and those from the blank were mostly more negative than the measured ones.", "threshold_shift_of_all_cells_V": {"mean": -0.406, "standard_error": 0.071, "cells": 128, "mean_from_the_stack_with_no_layer": -0.141}, "r2SCAN": {"vacuum_step_hafnia_less_silica_eV": -0.49, "slab_gap_eV": 3.858, "highest_filled_state_shares": {"O": 0.91, "Si": 0.0, "Hf": 0.08, "Eu": 0.02}, "lowest_empty_state_shares": {"O": 0.24, "Si": 0.07, "Hf": 0.11, "Eu": 0.57}, "threshold_shift_V": -0.655, "largest_force_left_eV_per_angstrom": 0.156, "dopants": {"Eu": {"effective_coordination_number": 4.92, "oxygen_bond_angstrom": 2.289, "share_of_its_oxygens_on_Si": 0.41, "share_of_its_oxygens_on_Hf": 0.72}}, "Si_O_Si_bridges": 43, "oxygens_on_one_Si": 11, "O_O_bonds": 0}, "structure_from_the_learned_potentials": {"cell_angstrom": [10.5, 10.5, 29.0], "elements": "O O O O O O O O O Si O O Si Si O Si Si Si O O O O O O O Si O O O O O Si O O O O O O O O O O Si Si Si O Si O O O Si O O O Si Si O O Si Si Si O Si O Si Si O O Si O Si Si O Hf O O Hf Hf Hf O O Hf Hf O O O O Hf O O O O Hf Hf Hf Hf Hf O O O O Hf Hf O O O Hf O Hf O O O Hf Hf O O Hf O O Hf O Hf O O O Hf Hf O O O O O O Hf O O O O O O O O O O O O Eu Eu O O O Eu O O O Eu Eu O Eu O O O Eu Eu", "tags": "01101110110101000101001000100111001000011100110111111101000100000100111121112212122111121122111111222112222212221121222222121221111122122212111111111111111111111111", "positions_angstrom": [[2.528, 2.356, 7.625], [2.578, 7.717, 10.913], [9.54, 10.255, 10.611], [9.384, 2.866, 5.352], [2.319, 3.148, 12.039], [1.059, 5.265, 10.79], [10.374, 10.28, 13.173], [5.701, 1.542, 8.01], [5.902, 2.422, 12.395], [2.504, 8.453, 9.49], [9.777, 0.232, 5.622], [10.182, 7.745, 10.123], [1.121, 2.605, 8.399], [9.074, 10.3, 12.164], [4.651, 5.591, 5.082], [5.046, 5.304, 8.236], [5.757, 1.38, 6.397], [10.231, 9.32, 9.503], [10.267, 6.33, 7.438], [8.31, 1.26, 12.306], [6.161, 8.542, 7.74], [0.676, 4.146, 8.242], [5.674, 7.47, 12.58], [8.3, 8.687, 6.07], [2.06, 7.514, 8.223], [2.782, 2.344, 6.006], [4.309, 2.294, 10.435], [6.246, 7.569, 5.297], [6.214, 5.723, 7.205], [5.306, 5.924, 17.869], [1.332, 9.622, 9.442], [10.185, 6.226, 10.67], [2.756, 3.814, 5.318], [6.211, 10.37, 5.923], [6.996, 2.101, 10.073], [10.495, 1.789, 7.557], [9.468, 9.701, 8.076], [2.093, 6.323, 5.913], [4.251, 1.66, 5.784], [3.992, 9.045, 9.154], [0.978, 2.514, 10.025], [6.397, 8.585, 10.331], [6.706, 8.83, 6.243], [8.045, 3.649, 5.938], [6.449, 8.759, 11.976], [2.139, 4.463, 16.789], [3.29, 5.213, 5.901], [5.84, 5.781, 15.272], [10.385, 3.531, 12.363], [4.933, 6.613, 9.22], [4.058, 2.831, 12.01], [5.551, 4.025, 9.05], [8.1, 8.988, 12.414], [7.876, 3.869, 11.909], [1.117, 7.121, 6.952], [7.317, 2.336, 11.614], [1.428, 1.684, 5.357], [7.371, 4.934, 5.11], [9.78, 4.975, 8.204], [1.063, 3.665, 11.197], [6.162, 5.963, 5.599], [6.855, 2.518, 5.962], [9.676, 9.382, 6.506], [8.59, 4.231, 7.378], [10.389, 1.69, 5.926], [5.395, 8.209, 9.116], [3.717, 4.89, 7.431], [0.492, 8.458, 6.26], [5.33, 6.741, 16.47], [9.244, 5.344, 9.678], [5.557, 2.44, 9.362], [9.135, 4.542, 12.741], [3.534, 9.133, 23.918], [1.689, 4.623, 18.949], [6.536, 8.028, 19.801], [5.395, 9.968, 17.735], [1.785, 2.732, 23.487], [1.786, 7.981, 23.485], [8.849, 4.473, 18.975], [7.037, 6.692, 23.854], [3.322, 5.498, 20.143], [3.534, 5.317, 22.387], [5.286, 7.98, 23.486], [3.849, 7.391, 16.293], [6.248, 2.67, 14.936], [7.235, 0.274, 15.14], [4.032, 8.018, 19.804], [0.039, 0.068, 22.387], [1.675, 6.631, 18.216], [0.014, 3.739, 18.054], [0.033, 3.883, 23.911], [5.284, 9.448, 22.098], [1.795, 0.836, 19.643], [5.271, 9.677, 19.673], [5.305, 6.362, 19.765], [1.954, 6.364, 16.019], [7.374, 9.688, 16.78], [8.9, 6.536, 18.281], [0.036, 6.693, 23.854], [3.537, 1.443, 23.86], [1.786, 4.196, 22.096], [5.572, 0.819, 14.003], [1.179, 2.458, 16.849], [8.788, 9.451, 22.094], [1.788, 1.47, 21.906], [8.789, 6.722, 21.9], [8.785, 2.73, 23.48], [0.036, 9.135, 23.912], [8.614, 0.91, 19.535], [7.033, 3.881, 23.907], [5.282, 1.468, 21.9], [7.037, 1.441, 23.851], [8.547, 7.581, 19.892], [2.018, 7.628, 19.913], [5.285, 6.719, 21.902], [8.124, 0.998, 17.54], [5.284, 2.731, 23.481], [8.785, 4.2, 22.093], [8.791, 1.472, 21.898], [0.035, 5.316, 22.385], [1.788, 6.718, 21.902], [7.036, 0.065, 22.385], [10.463, 0.352, 20.307], [3.536, 3.884, 23.913], [10.468, 2.401, 15.244], [7.035, 5.317, 22.385], [3.536, 0.066, 22.391], [0.117, 5.128, 20.18], [8.545, 9.295, 18.657], [4.462, 10.026, 14.851], [8.074, 4.255, 17.105], [3.63, 0.226, 20.295], [1.788, 9.445, 22.094], [8.787, 7.983, 23.482], [6.935, 0.167, 20.296], [3.535, 6.692, 23.857], [0.036, 1.442, 23.857], [5.283, 4.198, 22.091], [0.048, 8.082, 19.937], [7.036, 9.133, 23.911], [1.432, 8.632, 15.97], [8.213, 2.787, 19.626], [7.212, 5.549, 20.195], [9.084, 8.736, 15.991], [2.074, 9.423, 18.749], [2.352, 1.237, 15.732], [0.074, 9.063, 17.779], [8.333, 6.18, 16.168], [2.232, 6.644, 14.044], [4.402, 4.442, 12.355], [2.268, 2.632, 18.873], [1.478, 1.55, 13.802], [8.49, 4.682, 14.205], [6.606, 7.774, 16.548], [9.525, 6.052, 12.172], [0.018, 8.252, 14.423], [8.196, 2.399, 15.888], [10.467, 6.378, 15.58], [3.362, 9.688, 16.52], [3.752, 1.745, 13.231], [5.848, 10.186, 12.383], [0.56, 0.834, 17.876], [3.636, 6.624, 12.406], [6.193, 4.387, 13.735]]}, "structure_after_r2SCAN": {"cell_angstrom": [10.5, 10.5, 29.0], "elements": "O O O O O O O O O Si O O Si Si O Si Si Si O O O O O O O Si O O O O O Si O O O O O O O O O O Si Si Si O Si O O O Si O O O Si Si O O Si Si Si O Si O Si Si O O Si O Si Si O Hf O O Hf Hf Hf O O Hf Hf O O O O Hf O O O O Hf Hf Hf Hf Hf O O O O Hf Hf O O O Hf O Hf O O O Hf Hf O O Hf O O Hf O Hf O O O Hf Hf O O O O O O Hf O O O O O O O O O O O O Eu Eu O O O Eu O O O Eu Eu O Eu O O O Eu Eu", "tags": "01101110110101000101001000100111001000011100110111111101000100000100111121112212122111121122111111222112222212221121222222121221111122122212111111111111111111111111", "positions_angstrom": [[2.528, 2.356, 7.625], [2.563, 7.741, 10.923], [9.546, 10.279, 10.58], [9.384, 2.866, 5.352], [2.364, 3.17, 11.966], [1.059, 5.275, 10.753], [10.405, 10.244, 13.115], [5.701, 1.542, 8.01], [5.93, 2.37, 12.335], [2.508, 8.458, 9.49], [9.777, 0.232, 5.622], [10.182, 7.76, 10.128], [1.121, 2.605, 8.399], [9.098, 10.284, 12.138], [4.651, 5.591, 5.082], [5.046, 5.304, 8.236], [5.757, 1.38, 6.397], [10.24, 9.328, 9.497], [10.267, 6.33, 7.438], [8.34, 1.239, 12.3], [6.161, 8.542, 7.74], [0.676, 4.146, 8.242], [5.788, 7.427, 12.585], [8.3, 8.687, 6.07], [2.06, 7.514, 8.223], [2.782, 2.344, 6.006], [4.328, 2.265, 10.382], [6.246, 7.569, 5.297], [6.214, 5.723, 7.205], [5.259, 5.846, 17.782], [1.34, 9.633, 9.43], [10.187, 6.236, 10.661], [2.756, 3.814, 5.318], [6.211, 10.37, 5.923], [7.04, 2.09, 10.031], [10.495, 1.789, 7.557], [9.468, 9.701, 8.076], [2.093, 6.323, 5.913], [4.251, 1.66, 5.784], [3.996, 9.05, 9.151], [0.966, 2.51, 10.017], [6.417, 8.557, 10.313], [6.706, 8.83, 6.243], [8.045, 3.649, 5.938], [6.509, 8.726, 11.957], [2.095, 4.41, 16.756], [3.29, 5.213, 5.901], [5.584, 5.766, 15.154], [10.433, 3.534, 12.351], [4.921, 6.615, 9.204], [4.086, 2.821, 11.944], [5.569, 4.027, 9.042], [8.153, 8.954, 12.374], [7.937, 3.829, 11.849], [1.117, 7.121, 6.952], [7.354, 2.303, 11.58], [1.428, 1.684, 5.357], [7.371, 4.934, 5.11], [9.78, 4.975, 8.204], [1.088, 3.68, 11.17], [6.162, 5.963, 5.599], [6.855, 2.518, 5.962], [9.676, 9.382, 6.506], [8.59, 4.231, 7.378], [10.389, 1.69, 5.926], [5.396, 8.207, 9.116], [3.717, 4.89, 7.431], [0.492, 8.458, 6.26], [5.207, 6.701, 16.411], [9.237, 5.36, 9.669], [5.59, 2.44, 9.349], [9.16, 4.514, 12.717], [3.441, 9.003, 23.804], [1.611, 4.527, 18.908], [6.441, 7.896, 19.735], [5.367, 9.896, 17.677], [1.692, 2.602, 23.374], [1.693, 7.851, 23.371], [8.778, 4.342, 18.901], [6.944, 6.562, 23.74], [3.249, 5.367, 20.06], [3.441, 5.187, 22.273], [5.192, 7.85, 23.372], [3.735, 7.369, 16.304], [6.212, 2.576, 14.88], [7.142, 0.182, 15.104], [3.945, 7.89, 19.706], [-0.054, -0.063, 22.273], [1.584, 6.538, 18.169], [-0.053, 3.591, 17.998], [-0.06, 3.753, 23.797], [5.191, 9.317, 21.984], [1.749, 0.767, 19.562], [5.187, 9.531, 19.597], [5.219, 6.233, 19.683], [1.888, 6.318, 16.031], [7.317, 9.584, 16.72], [8.82, 6.403, 18.256], [-0.057, 6.563, 23.74], [3.444, 1.313, 23.746], [1.693, 4.066, 21.982], [5.527, 0.755, 13.961], [1.227, 2.439, 16.766], [8.695, 9.321, 21.98], [1.694, 1.34, 21.792], [8.696, 6.592, 21.786], [8.692, 2.6, 23.367], [-0.057, 9.004, 23.798], [8.502, 0.808, 19.497], [6.94, 3.751, 23.793], [5.189, 1.338, 21.786], [6.944, 1.311, 23.737], [8.453, 7.471, 19.829], [1.919, 7.551, 19.849], [5.192, 6.589, 21.788], [8.239, 0.824, 17.463], [5.191, 2.601, 23.367], [8.692, 4.07, 21.979], [8.698, 1.341, 21.784], [-0.058, 5.186, 22.272], [1.695, 6.588, 21.788], [6.943, -0.065, 22.271], [10.382, 0.277, 20.156], [3.442, 3.754, 23.8], [10.505, 2.372, 15.184], [6.941, 5.186, 22.272], [3.442, -0.064, 22.277], [0.023, 5.003, 20.108], [8.404, 9.168, 18.616], [4.342, 9.948, 14.695], [7.983, 4.182, 17.054], [3.564, 0.119, 20.195], [1.695, 9.315, 21.98], [8.694, 7.853, 23.368], [6.83, 0.045, 20.212], [3.442, 6.562, 23.744], [-0.057, 1.312, 23.744], [5.19, 4.068, 21.977], [-0.06, 7.982, 19.885], [6.943, 9.002, 23.797], [1.374, 8.571, 15.924], [8.05, 2.666, 19.489], [7.108, 5.413, 20.111], [8.977, 8.605, 15.898], [1.985, 9.304, 18.771], [2.414, 1.282, 15.626], [-0.018, 9.037, 17.73], [8.271, 6.17, 16.116], [2.129, 6.65, 14.022], [4.437, 4.428, 12.254], [2.238, 2.583, 18.839], [1.481, 1.515, 13.69], [8.506, 4.624, 14.174], [6.488, 7.72, 16.45], [9.542, 6.041, 12.17], [0.032, 8.124, 14.285], [8.219, 2.323, 15.847], [10.448, 6.293, 15.581], [3.282, 9.722, 16.483], [3.776, 1.735, 13.147], [5.9, 10.154, 12.346], [0.749, 0.736, 17.717], [3.672, 6.64, 12.451], [6.19, 4.346, 13.7]]}, "run_times": ["melt and quench of 2 cells with the learned potential PET-MAD, 64 runs (164 atoms): 2,331 to 5,099 s each on 4 vCPUs (AMD EPYC, Intel Xeon).", "r²SCAN relaxation in VASP, 128 runs (164 atoms): 930 to 4,250 s each on 16 vCPUs (AMD EPYC, Intel Xeon).", "HSE06 single point in VASP, 4 runs (164 atoms): 1,273 to 1,551 s each on 16 vCPUs (AMD EPYC)."]}